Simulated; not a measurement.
{"formula": "Ni4Zn", "space_group": "I4/m", "property": "Bader charges", "method": {"name": "r²SCAN, with Bader's analysis of the density", "program": "our DFT code", "known_error": "In our tests on over 100 crystals, our DFT code's and VASP's mean charges of an element differed by 0.01 e in the median, and by about 0.3 e at most, in perchlorates, where our DFT code's match a calculation with all the electrons."}, "notes": ["A Bader charge is not an oxidation state: in a salt it's usually smaller, and in an alloy it also counts how the atoms share the space.", "Our own script averages the atoms' charges, and gives any maximum of the density on a bond between two like atoms of a non-metal or metalloid to those atoms.", "Electrons between the atoms, as in an electride, count as an atom's unless the density has a maximum there.", "The remaining notes are on the crystal's structure and ground state.", "r²SCAN can give a metal moments that are too large, or that the real one lacks, and can choose the wrong order."], "values": {"mean_charges_e": {"Ni": -0.07, "Zn": 0.29}, "mean_basin_volumes_Å3": {"Ni": 11.0, "Zn": 10.5}}, "structure": {"cell": {"a": 5.567, "c": 3.522}, "sites": [["Ni", "8h", 0.1964, 0.4008, 0], ["Zn", "2a", 0, 0, 0]], "relaxed_in": "r²SCAN", "starting_structure": "a calculated one from the Alexandria database"}, "ground_state": {"method": "r²SCAN", "program": "our DFT code", "energy_above_hull_meV_per_atom": 19, "magnetic_order": "ferromagnetic"}, "run_times": {"this_property": ["Our DFT code, r²SCAN single point with Bader charges (5 atoms, 2,048 k-points, spin-polarised): 2.2 min on 4 vCPUs (AMD EPYC)."]}}